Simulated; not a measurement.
{"formula": "RbF", "space_group": "Pm-3m", "property": "effective masses", "method": {"name": "r²SCAN without spin–orbit coupling or phonons, as the bare bands' conductivity masses, averaged over each edge's carriers at 300 K", "program": "The DFT code and BoltzTraP2 26.3.1", "known_error": "We have no test on bands as narrow as its holes', whose masses depend strongly on the functional, and whose real carriers often hop as small polarons, while in our tests the electrons' masses of 12 semiconductors were 8% off HSE06's."}, "notes": ["The distance to the next band is the least at one k-point, among the states within 0.1 eV of the edge.", "Spin–orbit coupling splits a degenerate valence top, and in our tests on nine cubic crystals made the holes' density-of-states mass 1.8 times lighter.", "The remaining notes are on the crystal's structure and ground state.", "A real form can lie above another if it is made at high pressure or temperature. DFT can also misrank two forms, as r²SCAN puts rutile above anatase, and hcp Co above bcc.", "The gap of a halide in r²SCAN is typically 25 to 35% too narrow, by our tests."], "values": {"electron_mass_mₑ": 0.44, "electron_density_of_states_mass_mₑ": 0.44, "effective_density_of_conduction_states_at_300_K_per_cm3": 7.2e+18, "conduction_bottom_at": "Γ", "distance_to_the_next_conduction_band_eV": 1.04, "hole_mass_mₑ": 6.7, "hole_density_of_states_mass_mₑ": 12, "effective_density_of_valence_states_at_300_K_per_cm3": 1.1e+21, "valence_top_at": "Γ", "distance_to_the_next_valence_band_eV": 0.0}, "structure": {"cell": {"a": 3.376}, "sites": [["Rb", "1a", 0, 0, 0], ["F", "1b", 0.5, 0.5, 0.5]], "relaxed_in": "r²SCAN", "starting_structure": "a calculated one from the Materials Project"}, "ground_state": {"method": "r²SCAN", "program": "dft", "energy_above_hull_meV_per_atom": 52, "magnetic_order": "none"}, "notes_on_the_results": {"notes": ["Three bands meet at the valence top, to within 5 meV.", "The remaining notes are on the crystal's structure and ground state.", "The crystal lies 52 meV per atom above another structure of this formula, a measured one (COD 9008708) in space group Fm-3m."]}, "run_times": {"this_property": ["r²SCAN single point with band energies, 6 runs (2 atoms, 256 k-points): from 4 s (bands at 32 k-points) to 6 s (bands at 320 k-points) on 4 vCPUs (AMD EPYC), summing to 30 s.", "BoltzTraP2, band interpolation and Boltzmann transport (2 atoms, 4 bands, 310 irreducible k-points): 27 s on 4 vCPUs (Intel Xeon).", "Together these used 3.8 vCPU-minutes."]}}